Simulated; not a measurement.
{"formula": "Zn4TeSe2S", "space_group": "I-42m", "property": "pair of antisites", "of": {"defect": "Te and Zn on each other's sites", "charge": 0}, "method": {"name": "r²SCAN supercell, relaxed in a fixed cell", "program": "dft", "known_error": "It wasn't checked against measurement; in our tests larger cells changed it by up to 0.52 eV, and may change it by more where the two atoms aren't neighbours or leave their sites."}, "notes": ["Two nearby atoms of unlike elements, from among Te and Zn, were exchanged in a supercell of 64 atoms that repeats every 11.4 Å, and all atoms were relaxed in the fixed cell.", "Only the neutral defect was calculated, though in a crystal with a gap a charged one may cost less.", "The values leave out spin–orbit coupling.", "The remaining notes are on the crystal's structure and ground state.", "The gap in r²SCAN is typically 20 to 30% too narrow, by our tests.", "With spin–orbit coupling a gap in r²SCAN is usually too narrow, so it needn't be nearer the real one than the gap without."], "structure": {"cell": {"a": 5.711, "c": 11.396}, "sites": [["Zn", "8i", 0.2302, 0.2302, 0.3737], ["Te", "2a", 0, 0, 0], ["Se", "4d", 0, 0.5, 0.25], ["S", "2b", 0, 0, 0.5]], "relaxed_in": "r²SCAN", "starting_structure": "a calculated one from the Alexandria database"}, "values": {"energy_to_exchange_two_nearby_atoms_eV": 5.77}, "ground_state": {"method": "r²SCAN", "program": "dft", "energy_above_hull_meV_per_atom": 22, "magnetic_order": "none"}, "notes_on_the_results": {"notes": ["The pair is Te–Zn (2.61 Å), whose exchange takes 5.77 eV.", "The mean distance to the atoms that were nearest to each site goes from 2.61 to 2.57 Å with Zn on Te's site (1 Te and 3 Zn) and from 2.47 to 2.79 Å with Te on Zn's site (1 Zn, 2 Se and 1 S, which end at 2.48 to 3.06 Å). Those atoms are each site's nearest before the swap, and needn't be so afterwards. The distances that shorten by 0.4 Å or more, to under 3.6 Å, are 2 S–Se from 4.03 to 3.55 Å. In all, 1 Te and 1 S move by 0.6 to 0.8 Å.", "The crystal's gap in r²SCAN is 1.88 eV, and the swap leaves 2.0 electrons in it, about 0.3 eV above the valence band, and 2.0 electrons in it, about 0.9 eV above the valence band. Its empty levels lie down to about 0.3 eV under the conduction band.", "A learned potential (PET-OMat) gave DFT its first guess, and found no other low minimum by pushing the atoms around this pair, leaving aside any in which it goes back."]}, "run_times": {"this_property": ["The learned potential PET-OMat, relaxations of a supercell with an antisite pair (64 atoms, 1 defect position): 21 s on 16 vCPUs (AMD EPYC).", "r²SCAN relaxation in a fixed cell, 2 runs (64 atoms, 9 k-points): 64 s (5 steps) and 94 s (9 steps) on 16 vCPUs (Intel Xeon).", "r²SCAN single point, 3 runs (64 atoms): from 55 s (16 k-points) to 2.3 min (9 k-points, spin-polarised) on 16 vCPUs (Intel Xeon), summing to 5.3 min.", "r²SCAN single point, 2 runs (8 atoms): 9 s (72 k-points) and 12 s (128 k-points) on 4 vCPUs (Intel Xeon).", "Together these used 2.2 vCPU-hours.", "Its runs, timed or not, include those on the perfect crystal."]}}